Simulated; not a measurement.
{"formula": "RuAgP", "space_group": "P4/nmm", "property": "band gap", "method": {"name": "HSE06, without phonons or spin–orbit coupling", "program": "dft", "known_error": "In our tests HSE06 closed several narrow gaps, of up to 0.3 eV, and an optical one of 0.75 eV. A zero can also be false where the real crystal has a lower symmetry."}, "values": {"band_gap_eV": 0.0}, "structure": {"origin_choice": 2, "cell": {"a": 3.989, "c": 5.909}, "sites": [["Ru", "2a", 0.75, 0.25, 0], ["Ag", "2c", 0.25, 0.25, 0.3804], ["P", "2c", 0.25, 0.25, 0.7968]], "relaxed_in": "r²SCAN", "starting_structure": "a calculated one from the Alexandria database"}, "ground_state": {"method": "r²SCAN", "program": "dft", "energy_above_hull_meV_per_atom": 64, "band_gap_eV": 0.0, "magnetic_order": "none"}, "run_times": {"this_property": ["HSE06 single point with band energies (6 atoms, 245 k-points, bands at 5 k-points): 15 s on 16 vCPUs (AMD EPYC)."]}}